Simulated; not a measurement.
{"formula": "Sn2S3", "space_group": "Pnma", "property": "relaxed structure and ground state", "method": {"name": "optB86b-vdW", "program": "VASP 6.6.1", "in_general": "The crystal is relaxed with density functional theory in VASP, a plane-wave PAW code, using optB86b-vdW, a nonlocal van der Waals functional, with spin. DFT starts from a learned potential's guess (PET-MAD or PET-OMat) where that lies near the starting structure, and from the starting structure too where the guess goes far. A few collinear magnetic orders are tried wherever a moment survives, and the relaxation keeps the starting symmetry unless such an order lowers it. All this is at 0 K, for perfectly ordered crystals, without zero-point energy, spin–orbit coupling or a Hubbard U. VASP gives the energies, forces and stresses, and our own optimiser moves the atoms and the cell, with the stress corrected for the finite cutoff."}, "structure": {"cell": {"a": 8.868, "b": 3.795, "c": 13.982}, "sites": [["Sn", "4c", 0.0091, 0.25, 0.1689], ["Sn", "4c", 0.1665, 0.25, 0.5521], ["S", "4c", 0.0188, 0.25, 0.3918], ["S", "4c", 0.158, 0.25, 0.9935], ["S", "4c", 0.2906, 0.25, 0.7142]], "relaxed_in": "optB86b-vdW", "starting_structure": "a measured one from the Crystallography Open Database", "before_relaxation": {"space_group": "Pnma", "cell": {"a": 8.878, "b": 3.751, "c": 14.02}, "sites": [["Sn", "4c", 0.0149, 0.25, 0.1694], ["Sn", "4c", 0.1649, 0.25, 0.552], ["S", "4c", 0.0195, 0.25, 0.3936], ["S", "4c", 0.1612, 0.25, 0.9952], ["S", "4c", 0.2863, 0.25, 0.7125]]}}, "values": {"volume_Å3_per_atom": 23.53, "density_g_per_cm3": 4.71, "formation_energy_eV_per_atom": -0.486, "band_gap_eV": 0.5, "least_direct_gap_eV": 0.57, "magnetic_order": "none"}, "measured": ["Measured at an unlisted temperature: a = 8.878 Å, b = 3.751 Å and c = 14.020 Å (Kniep et al., Acta Crystallographica B, 1982; COD 9011236). The relaxed volume is 0.8% larger. In the measured cell, the relaxed fractional coordinates put every atom within 0.06 Å of its measured place."], "notes_on_the_results": {"notes": ["Relaxed Sn₂S₃: space group Pnma, 20 atoms in the primitive cell, 23.53 Å³ per atom, 4.71 g/cm³", "Neighbours: Sn1 has 6 S at 2.68 to 3.31 Å [2 more S at 3.65 Å]. Sn2 has 6 S at 2.52 to 2.63 Å [SnS₆ octahedron, angles 87 to 94°]. S1 has 4 Sn (1 at 2.60, 2 at 2.63 and 1 at 3.12 Å). S2 has 5 Sn (2 at 2.59, 1 at 2.79 and 2 at 3.31 Å). S3 has 3 Sn (1 at 2.52 and 2 at 2.68 Å). The shortest Sn–Sn distance is 3.80 Å.", "The strongest bonds, judged by their lengths, form chains, and the shortest contact between those is Sn–S at 3.12 Å.", "Formation energy: −0.486 eV per atom, from white Sn (space group I4_1/amd; optB86b-vdW puts this form 23 meV per atom lower than grey Sn) and orthorhombic S₈ (space group Fddd).", "Magnetism: no moments survive from a start with parallel spins.", "Band gap (optB86b-vdW): 0.50 eV, indirect, from a point near k = (0.12, 0, 0.12) to the zone-boundary point k = (0, 0.5, 0.5). The least direct gap is 0.57 eV, at a point near k = (0.04, 0, 0.42). Here k is in the reciprocal axes of the conventional cell."]}, "run_times": {"this_calculation": ["VASP, optB86b-vdW single point (20 atoms, 12 k-points, spin-polarised, light settings): 79 s on 32 vCPUs (AMD EPYC).", "The learned potential PET-OMat, finite-difference Hessian to precondition DFT's relaxation, 2 runs (20 atoms): 9 to 11 s each on 4 vCPUs (Intel Xeon).", "VASP, optB86b-vdW relaxation, 2 runs (20 atoms): 5.0 min (48 k-points, 4 steps) and 7.9 min (20 k-points, 7 steps) on 32 vCPUs.", "VASP, optB86b-vdW single point with band energies (20 atoms, 48 k-points, bands at 132 k-points): 10 min on 32 vCPUs (AMD EPYC).", "Together these used 13 vCPU-hours."]}}